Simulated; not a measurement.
{"material": "amorphous Al₉₁Si₉ oxide", "nominal_atomic_percent": {"Al": 35.76, "O": 60.71, "Si": 3.54}, "how_its_cells_were_made": "The learned potential PET-MAD-S 1.6 cooled 6 melts of about 100 atoms (starting temperature 3100 to 3400 K) at 69 to 75 K/ps, with its pressure corrected to DFT's, to 45% of their starting temperature, and then to 300 K in a few ps. VASP, in r²SCAN+rVV10 without spin, then relaxed each glass's atoms and volume at 0 K. Springs kept the hot anions from pairing. So fast a quench leaves more disorder than a real glass has, and the composition may really crystallise or unmix.", "cell": "Number 5 of 6. One cell's values scatter about the glass's.", "atoms_in_the_cell": {"Al": 36, "O": 62, "Si": 4}, "structure": {"method": "A learned potential's quench, last relaxed in r²SCAN+rVV10 by our DFT code.", "cubic_cell_side_angstrom": 10.36, "positions_angstrom": {"Al": [[1.93, 7.11, 0.3], [3.87, 7.7, 7.75], [1.37, 4.34, 1.69], [5.51, 2.0, 5.38], [4.86, 10.19, 1.66], [0.46, 4.93, 9.05], [6.95, 9.96, 4.11], [7.99, 0.31, 8.73], [8.9, 4.09, 2.27], [9.31, 1.19, 2.7], [6.04, 4.74, 3.95], [8.9, 7.93, 5.33], [5.11, 7.49, 4.92], [0.15, 6.39, 3.81], [6.15, 8.91, 7.86], [6.49, 5.01, 0.98], [2.96, 0.26, 6.5], [1.89, 1.58, 2.22], [0.25, 9.83, 0.45], [3.25, 3.72, 4.21], [8.48, 5.15, 5.21], [3.74, 10.2, 4.04], [6.75, 4.25, 6.94], [3.1, 10.23, 9.44], [0.39, 3.09, 4.51], [9.48, 2.91, 7.55], [5.52, 1.95, 8.6], [3.06, 2.9, 9.73], [7.61, 9.47, 1.19], [7.27, 7.24, 2.79], [4.83, 7.77, 0.36], [8.61, 0.9, 5.7], [1.96, 8.2, 4.86], [9.01, 7.41, 8.09], [3.34, 6.43, 2.98], [9.45, 6.62, 0.81]], "O": [[4.13, 5.94, 7.9], [4.52, 5.94, 4.24], [2.2, 2.84, 0.95], [2.33, 7.51, 8.98], [3.41, 9.57, 7.82], [8.89, 1.2, 7.42], [6.36, 0.62, 0.98], [4.61, 3.69, 9.26], [9.79, 3.56, 9.07], [2.76, 4.71, 2.78], [0.82, 5.78, 7.56], [5.0, 3.27, 4.21], [1.47, 0.14, 9.83], [8.23, 5.1, 0.97], [6.63, 5.05, 8.44], [6.24, 0.3, 8.11], [8.38, 3.79, 6.5], [6.61, 5.29, 5.53], [7.18, 2.07, 9.49], [8.15, 10.17, 2.77], [3.77, 8.36, 4.11], [3.94, 9.38, 0.37], [7.84, 4.17, 3.7], [10.25, 4.84, 4.7], [7.86, 8.78, 8.29], [5.34, 5.95, 0.04], [2.16, 9.97, 5.06], [3.4, 7.06, 1.3], [0.2, 7.89, 4.92], [0.12, 3.23, 2.55], [6.23, 5.85, 2.51], [8.81, 10.15, 10.34], [2.01, 2.43, 3.88], [0.5, 8.05, 0.75], [5.26, 8.13, 6.53], [10.29, 5.65, 2.16], [3.27, 0.51, 2.42], [2.01, 3.74, 8.56], [0.41, 0.54, 1.95], [2.46, 7.56, 6.48], [1.81, 6.95, 3.57], [5.19, 8.05, 9.01], [8.62, 6.72, 3.96], [6.56, 8.15, 4.14], [2.83, 4.02, 5.87], [4.32, 0.76, 5.49], [0.11, 8.33, 7.7], [8.35, 2.31, 1.65], [0.52, 2.94, 6.4], [6.03, 8.54, 1.46], [8.57, 6.69, 6.53], [2.59, 1.72, 7.27], [5.41, 10.33, 3.35], [9.62, 1.65, 4.43], [9.51, 6.38, 9.43], [7.01, 1.21, 5.01], [5.75, 2.77, 6.98], [1.42, 5.38, 0.19], [8.33, 7.8, 1.48], [4.03, 1.4, 9.5], [6.04, 3.34, 1.19], [8.29, 9.55, 5.4]], "Si": [[6.99, 2.12, 0.76], [1.32, 7.28, 7.64], [2.05, 3.2, 7.0], [5.1, 5.22, 8.91]]}}, "density": {"method": "The volume that VASP's r²SCAN+rVV10 gave after the learned potential's quench.", "known_error": "It was 4% from the measured density (root mean square) in 45 oxide glasses and dense films.", "g_per_cm3": 3.1}, "thermal_conductivity": {"method": "Calculated by the harmonic theory of Allen and Feldman, in r²SCAN+rVV10 without spin, by our plane-wave PAW DFT code. That relaxed the cell's atoms again at its volume, to 0.003 eV/Å, and found its force constants by perturbation theory, at 500 eV and Γ. They were interpolated to 4×4×4 wavevectors, with the long-ranged forces of the Born charges. A mode's diffusivity sums its couplings to the others by the heat flux, and we gave that sum's delta function a Gaussian's standard deviation of 1.5 meV, which is four spacings of the lower half of the modes. The modes have Bose–Einstein statistics, and the structure is frozen at every temperature. Anharmonicity, the long free paths of sound waves, any electrons' heat and a film's interfaces are left out.", "known_error": "It usually reads low, and it failed its check on films. For about 55 bulk oxide glasses at room temperature, it gave a median 0.8 of the measured value, and 0.65 to 1.1 for eight in ten. About a quarter of those were measured as diffusivities, which we multiplied by our own heat capacities. For 19 oxide and nitride films the median was 0.8 too, but that range was 0.5 to 1.6, and it predicted the changes between one laboratory's films no better than assuming none. In–Zn and In–Ga–Zn oxides read 0.45 to 0.75, and no oxide of Hf or Zr could be checked. Other temperatures are nearly unchecked, and the cold values can be much lower still, as Si₃N₄'s was at 100 K.", "cautions": ["Some of these results are doubtful; see the notes after them."], "at_300_k_w_per_m_k": 1.45, "along_x_y_and_z_at_300_k_w_per_m_k": [1.51, 1.42, 1.41], "by_temperature_w_per_m_k": {"100 K": 0.53, "150 K": 0.855, "200 K": 1.11, "250 K": 1.31, "300 K": 1.45, "400 K": 1.64, "500 K": 1.75, "600 K": 1.81}, "notes_on_the_results": {"cautions": ["In this cell, halving or doubling the Gaussian changes the value at 100 K by 11%."]}}, "dielectric_response": {"method": "Perturbation theory in r²SCAN+rVV10 by our DFT code, on a shifted 2×2×2 mesh, with the ions' part from the harmonic modes at Γ. One soft mode can dominate that part in a cell.", "known_error": "These weren't themselves checked against measurements. In 356 oxide cells both constants were a median 2% above those of a method in VASP, whose static constant erred by about 25% against measured oxides. That one was 1.6 to 1.8 times too high for five of nine films with much La or Zr, and only 0.4 to 0.6 of the four highest measured constants, those of Nb₂O₅, SrTa₂O₆, LaLuO₃ and a bismuth borate.", "electronic_dielectric_constant": 2.75, "static_dielectric_constant": 7.98, "mean_born_charges_e": {"Al": 2.76, "O": -1.81, "Si": 3.1}}, "run_times": ["r²SCAN+rVV10 relaxation, perturbation theory with a field and Allen–Feldman sums in our DFT code (102 atoms): 355 s on 16 vCPUs (AMD EPYC)."]}